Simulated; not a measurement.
{"formula": "CrOCl", "space_group": "Pmmn", "property": "the paramagnet's gap, local moments and mass enhancement, from its d electrons' repulsion", "method": {"name": "DFT+DMFT, starting from the crystal as relaxed in r²SCAN+U+rVV10 (U = 1 eV on Cr)", "program": "w2dynamics 1.1.5; Quantum ESPRESSO 7.5; TRIQS 4.0.2", "settings": {"double_counting": "following", "bands": "pbesol", "kelvin": 600, "anion_u": true}, "run_in": "PBEsol+DMFT at 600 K", "by_quantity": ["band gap: PBEsol+DMFT at 600 K, paramagnetic"], "in_general": "Dynamical mean-field theory solves open d shells' density–density repulsion by quantum Monte Carlo, without magnetic order, spin–orbit coupling or correlations between atoms. It starts from DFT, with a fixed U lowering anions' p levels. U is from linear response (±0.5 eV), and J 70% of the atom's. Gaps are mostly within 1 eV of measurement (Fe₂O₃'s is nearly doubled), γ within about threefold. Some Mott insulators stay metallic. This calculation starts from PBEsol's bands. In our tests its gaps on r²SCAN's and PBEsol's bands differed by up to about 0.8 eV, either way. On r²SCAN's its γ was lower in 9 of 10 metals, typically by 15%, and so further below measurement in 8. On r²SCAN's bands over a third of the high-spin oxides of Mn, Fe and Co didn't settle, and so got no values. On PBEsol's, the fluoride MnF₂'s gap is 2 to 4 eV too narrow. Quantum ESPRESSO gives the bands and U. TRIQS gives the orbitals and lattice sums, and w2dynamics the Monte Carlo, which TRIQS repeats. Our own scripts run the loop, fit the self-energy, and derive gaps, masses and γ.", "caveats": ["A broad band may give none, though it holds many states. The gap is found from a self-energy that is continued from imaginary frequencies, so gaps that differ by under about 0.4 eV may differ only by noise.", "Hund's coupling, the double counting and the use of a U on anions were chosen here to suit measured gaps, masses and heat capacities, perhaps including this crystal's."]}, "structure": {"origin_choice": 2, "cell": {"a": 3.19, "b": 3.858, "c": 7.706}, "sites": [["Cr", "2a", 0.25, 0.25, 0.1091], ["O", "2b", 0.25, 0.75, 0.0538], ["Cl", "2b", 0.25, 0.75, 0.6713]], "relaxed_in": "r²SCAN+U+rVV10 (U = 1 eV on Cr)", "starting_structure": "a calculated one from the Materials Project"}, "values": {"paramagnet's_state_by_DMFT_(insulator_semimetal_bad_metal_damped_metal_or_Fermi_liquid)": "insulator", "paramagnet's_gap_by_DMFT_in_eV": 2.3, "magnetic_ions'_share_of_the_states_at_the_poorer_edge_of_the_gap_by_DMFT_taken_as_0_if_there_is_no_gap_or_a_wide_band_sets_it_in_%": 78, "mass_enhancement_by_DMFT": null, "electronic_heat_capacity_coefficient_γ_by_DMFT_per_formula_unit_in_mJ/(mol_K²)": null, "paramagnet's_largest_lasting_local_moment_along_one_axis_by_DMFT_in_μB": 2.9, "largest_instantaneous_local_moment_along_one_axis_by_DMFT_in_μB": 3.1}, "notes_on_the_results": {"notes": ["DFT+DMFT of the paramagnet at 600 K, by w2dynamics and TRIQS on Quantum ESPRESSO's PBEsol bands without spin. The p levels are lowered by a fixed U, from linear response in other compounds: 4 eV on Cl and 8 eV on O. The d shells have U from linear response and J at 70% of the free atom's: 5.2 and 0.70 eV for Cr.", "The paramagnet is an insulator, with a gap of 2.3 eV, where the bands have none. In their nearest 0.5 eV, the main bodies of states are 78% Cr d on the filled side and 81% Cr d on the empty one.", "Cr's d shell holds 3.97 electrons with its share of the bonds (4.26 in the bands), and that number fluctuates by ±0.77. Electrons in each orbital, lowest level first (x lies along a, and z at right angles to a and b): t₂g 1.05; t₂g (dxy) 1.05; t₂g (dyz) 1.05; eg (dxz) 0.42; eg 0.39.", "Cr's moment is 3.10 μB at any instant, as a root mean square along one axis, and 2.95 μB of that lasts rather than being screened. Its d states peak at about −1.7 and +1.8 eV from the middle of the gap. Peaks that lie over 1 eV away are rough, and may merge. A broad band may give none, though it holds many states. The gap is found from a self-energy that is continued from imaginary frequencies, so gaps that differ by under about 0.4 eV may differ only by noise."]}, "run_times": {"this_calculation": ["Quantum ESPRESSO, DFPT@PBEsol linear-response Hubbard U with its ground state (6 atoms, 1 perturbed atom, coarse k- and q-meshes): 2.5 min on 16 vCPUs (AMD EPYC)."]}}